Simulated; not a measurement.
{"formula": "K3AgMnCl6", "space_group": "R-3c", "property": "refractive index and optical absorption", "method": {"name": "r²SCAN+U+rVV10 by independent particles, moved to HSE06's gap, without excitons, local fields, phonons or spin–orbit coupling", "program": "dft", "known_error": "We have no test on magnets, and in our tests on 54 other crystals with direct gaps over 1.2 eV, it missed the refractive index measured below the gap by 3% on average."}, "notes": ["In a magnet one shift for all transitions is crude, and those within an ion's own shell, which colour many such crystals, are missing.", "The onsets share the error of HSE06's gap. We have no test on such salts of divalent manganese, and in our tests on ten ionic halides without moments, to which it gave 4 to 6 eV, HSE06 was 1.1 to 2.6 eV narrower than the measured band gap.", "The remaining notes are on the crystal's structure and ground state.", "In our tests on five chlorides and bromides, the gap in r²SCAN with a U was up to 1.5 eV too narrow.", "r²SCAN+U+rVV10 can choose the wrong magnetic order, or give one to a crystal that really has none."], "caution": "The crystal's structure or ground state is in some doubt; see the notes after the results.", "values": {"refractive_index_at_long_wavelengths": 1.7, "electronic_permittivity": 2.9, "refractive_index_at_589_nm": 1.73, "refractive_index_at_589_nm_by_polarisation": {"across c": 1.72, "along c": 1.75}, "birefringence_at_long_wavelengths": 0.028, "birefringence_at_589_nm": 0.03, "abbe_number": 44, "onset_of_direct_absorption_at_1_per_μm_eV": 5.6, "onset_above_band_gap_eV": 0.74, "onset_of_direct_absorption_at_10_per_μm_eV": 6.46, "direct_absorption_at_589_nm_per_μm": 0, "efficiency_of_an_ideal_solar_cell_0.5_μm_thick_by_direct_absorption_percent": 0.0}, "structure": {"cell": {"a": 11.92, "c": 13.656}, "sites": [["K", "18e", 0.3802, 0, 0.25], ["Ag", "6a", 0, 0, 0.25], ["Mn", "6b", 0, 0, 0], ["Cl", "36f", 0.0282, 0.1835, 0.3888]], "relaxed_in": "r²SCAN+U+rVV10 (U = 1.7 eV on Mn)", "starting_structure": "a guess, made by putting other elements into another crystal's structure, and relaxing or resizing it with learned potentials"}, "ground_state": {"method": "r²SCAN+U+rVV10", "program": "dft", "energy_above_hull_meV_per_atom": 0, "magnetic_order": "antiferromagnetic", "kind_of_order_is_decided_in_this_method": false}, "notes_on_the_results": {"notes": ["Every transition is moved up by 0.95 eV, which makes the least direct gap 5.07 eV, as in HSE06. The band gap in HSE06 is 4.86 eV, and without phonons nothing is absorbed between the two.", "The transition across r²SCAN+U+rVV10's least direct gap, at Γ, is forbidden or nearly so: its Kane energy 2|p|²/m is under 0.01 eV. The first transition at that point whose mean Kane energy is 1 eV or more lies 0.75 eV higher.", "Direct absorption that is under 1 per μm, but can still matter in a thick piece, begins at the least direct gap of 5.07 eV.", "The polarisations' onsets lie close together: their spread, from where one reaches 1 per μm to where all do, is 0.01 eV.", "Up to 12 eV, the mean ε₂, smoothed by 0.1 eV, has peaks of 0.50 at 5.9 eV, 2.4 at 7.8 eV and 4.0 at 10.4 eV.", "The remaining notes are on the crystal's structure and ground state.", "The magnetic order is undecided, since the lowest states are too close to rank with confidence.", "The gap depends on the order: in r²SCAN+U+rVV10 and on the same k-points, another state, with a net moment of 5.0 μB per formula unit, has a gap that is 0.14 eV narrower."]}, "run_times": {"this_property": ["HSE06 single point with band energies (22 atoms, 3×3×3 k-mesh, bands at 3 k-points, spin-polarised): 2.2 min on 16 vCPUs (Intel Xeon).", "r²SCAN+U+rVV10 single point with independent-particle optics (22 atoms, 108 k-points, 215 bands, k·p interpolation between the k-points, spin-polarised): 1.9 min on 16 vCPUs (Intel Xeon).", "r²SCAN+U+rVV10 single point with independent-particle optics (22 atoms, 108 k-points, 1 k-point for the optics, 61 empty bands, spin-polarised): 75 s on 16 vCPUs (Intel Xeon).", "Together these used 86 vCPU-minutes."]}}